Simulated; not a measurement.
{"formula": "MgTiRuIr", "space_group": "F-43m", "property": "orbital make-up of the electronic states", "method": {"name": "r²SCAN, with Löwdin's projections of the states", "program": "our DFT code", "known_error": "In our tests on 61 crystals, our DFT code and VASP agreed within 0.05 eV on a centre and 1 point on a share nine times in ten, but another choice of orbitals often changes a share by 10 to 60% of itself, and typically moves a centre by 0.1 eV, or by 0.3 for an early metal's d and 0.7 for a metal's p."}, "notes": ["Our DFT code projects the states on free atoms' orbitals, made orthogonal by Löwdin's method, and our own script averages over energy, so counts and shares are approximate.", "A shell's centre is the mean energy of the middle 80% of its filled states, over all its element's atoms, and its marks are the means around their 10% and 90% points. Its count includes its share of the bonds, so a formally empty shell has one too.", "Energies are from the Fermi level, and states are counted down to −12 eV, or −17 for Ti 3d. A shell may have gaps between its marks, so its centre is a mean and needn't be a level. Weight in a distant band can pull a mark far out, and the centre too.", "Densities of states are of both spins, and are converged to about 5%, except beside narrow peaks and in dips. Those at the Fermi level are averaged over about 0.1 eV, so beside a steep edge they take in its tail.", "The rest of the states lies in shells that aren't named, such as most elements' outer s, or in no orbital, as between the atoms. Most metals' empty p shells aren't projected on, so their neighbours' counts and shares take in part of that weight.", "These states are calculated without spin–orbit coupling, which would split Ir 5d."], "values": {"filled_shells": {"Ti 3d": {"electrons_per_atom": 2.8, "centre_eV": -2.28, "lower_mark_eV": -4.3, "upper_mark_eV": -0.5}, "Ru 4d": {"electrons_per_atom": 7.7, "centre_eV": -1.87, "lower_mark_eV": -4.0, "upper_mark_eV": -0.6}, "Ir 5d": {"electrons_per_atom": 8.2, "centre_eV": -2.74, "lower_mark_eV": -4.1, "upper_mark_eV": -0.9}}, "states_at_the_fermi_level_per_eV_per_atom": 0.66, "mean_states_per_eV_per_atom_in_ranges_from_the_fermi_level": {"−1.5 to 0 eV": 1.2, "−0.3 to 0 eV": 0.81, "0 to 0.3 eV": 0.52, "0 to 1.5 eV": 0.2}, "shares_at_the_fermi_level_percent": {"Ti 3d": 29, "Ru 4d": 27, "Ir 5d": 15, "the rest": 30}, "states_at_the_fermi_level_per_eV_per_atom_of_its_element": {"Ti 3d": 0.75, "Ru 4d": 0.7, "Ir 5d": 0.4}}, "structure": {"cell": {"a": 6.148}, "sites": [["Mg", "4a", 0, 0, 0], ["Ti", "4b", 0.5, 0.5, 0.5], ["Ru", "4c", 0.25, 0.25, 0.25], ["Ir", "4d", 0.75, 0.75, 0.75]], "relaxed_in": "r²SCAN", "starting_structure": "a calculated one from the Alexandria database"}, "ground_state": {"method": "r²SCAN", "program": "our DFT code", "energy_above_hull_meV_per_atom": 45, "magnetic_order": "none"}, "notes_on_the_results": {"notes": ["Within 1.5 eV of the Fermi level the density of states, per eV and atom and averaged over about 0.1 eV, is highest (2.12) at −1.15 eV. It stays above half of that from −1.63 to −0.88 eV, which reaches beyond those 1.5 eV. Unaveraged, it is under 0.002, as in a gap or a very light band, from about +0.98 to +1.23 eV."]}, "run_times": {"this_property": ["Our DFT code, r²SCAN single point with density of states (4 atoms, 10×10×10 k-mesh, 19×19×19 k-mesh for the density of states): 20 s on 4 vCPUs (AMD EPYC)."]}}